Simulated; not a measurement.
{"formula": "SrB2S4", "space_group": "P2_1/c", "property": "surface energy and band edges", "of": {"face": "(0 1 0)", "termination": "S, with B at 1.08 Å beneath it as cut"}, "method": {"name": "r²SCAN on a slab, with HSE06 for the band edges that are marked so", "program": "dft", "known_error": "In our tests on ten faces, ionisation energies were on average 0.4 eV off in HSE06 and 0.8 in r²SCAN, and up to 1.1 and 1.7 too low (MgO), and seven faces' affinities 0.3 and 0.4 eV off on average, and up to 0.9 and 1.2; the surface energy is untested."}, "notes": ["The cut breaks 10.7 Sr–S (3.10 to 3.20 Å) and 5.3 B–S (1.97 Å) bonds per nm², for the two new faces together.", "The slab is bare and stoichiometric. A learned potential (PET-OMat) chose its cut and starting positions, from which r²SCAN relaxed it, with its middle held. A reconstruction may have been missed.", "The remaining notes are on the crystal's structure and ground state.", "The gap in r²SCAN is typically 20 to 30% too narrow, by our tests."], "structure": {"cell": {"a": 6.512, "b": 14.204, "c": 6.12, "beta": 109.98}, "sites": [["Sr", "4e", 0.1889, 0.1032, 0.3043], ["B", "4e", 0.2709, 0.7278, 0.8202], ["B", "4e", 0.4657, 0.5839, 0.5689], ["S", "4e", 0.0857, 0.7389, 0.0062], ["S", "4e", 0.2673, 0.0075, 0.8563], ["S", "4e", 0.3708, 0.5998, 0.8301], ["S", "4e", 0.4724, 0.1957, 0.0609]], "relaxed_in": "r²SCAN", "starting_structure": "a measured one from the Crystallography Open Database", "slab": {"atoms": 56, "thickness_A": 28.4, "surface_cell": {"a": 6.12, "b": 6.51, "gamma": 110.0}}}, "values": {"surface_energy_J_per_m2": 0.25, "ionisation_energy_eV": 5.74, "electron_affinity_eV": 2.62, "ionisation_energy_hse06_eV": 6.15, "electron_affinity_hse06_eV": 2.33, "gap_at_face_eV": 3.12, "tensile_surface_stress_averaged_over_directions_N_per_m": 0.5, "outer_atoms_move_out_from_slab_middle_A": {"S": -0.26}}, "ground_state": {"method": "r²SCAN", "program": "dft", "energy_above_hull_meV_per_atom": 0, "magnetic_order": "none"}, "run_times": {"this_property": ["The learned potential PET-OMat, first guess at the structure, which DFT may not use (28 atoms): 18 s on 4 vCPUs (AMD EPYC).", "The learned potential PET-OMat, screening and relaxations of candidate slabs, 4 runs: from 2.6 min (at most 128 atoms, 1 face) to 12 min (at most 128 atoms, 14 faces) on 16 vCPUs (AMD EPYC), summing to 23 min.", "r²SCAN relaxation in a fixed cell, 6 runs (cell with vacuum): from 14 s (28 atoms, 9 k-points, 6 steps) to 61 s (140 atoms, 3 k-points, 6 steps) on 16 vCPUs (AMD EPYC), summing to 3.7 min.", "r²SCAN single point, 9 runs: from 11 s (28 atoms, 40 k-points) to 74 s (140 atoms, 8 k-points, cell with vacuum) on 16 vCPUs (AMD EPYC), summing to 5.0 min.", "r²SCAN single point, 3 runs: from 16 s (28 atoms, 4 k-points, cell with vacuum) to 61 s (56 atoms, 2 k-points, cell with vacuum) on 4 vCPUs (AMD EPYC), summing to 1.7 min.", "r²SCAN single point with band energies, 3 runs (cell with vacuum): from 50 s (56 atoms, 16 k-points, bands at 20 k-points) to 4.5 min (140 atoms, 8 k-points, bands at 11 k-points) on 16 vCPUs (AMD EPYC), summing to 7.1 min.", "r²SCAN single point with band energies, 2 runs (28 atoms, bands at 1 k-point): 13 s (12 k-points) and 28 s (16 k-points) on 4 vCPUs (AMD EPYC).", "HSE06 single point with band energies (28 atoms, 12 k-points, bands at 1 k-point): 23 s on 16 vCPUs (AMD EPYC).", "HSE06 single point, 2 runs (cell with vacuum): 1.7 min (28 atoms, 4 k-points) and 9.6 min (56 atoms, 2 k-points) on 16 vCPUs (AMD EPYC).", "HSE06 single point (84 atoms, 2 k-points, cell with vacuum): 21 min on 32 vCPUs (AMD EPYC).", "Together these used 25 vCPU-hours.", "These runs were for 3 cuts of its faces together."]}}